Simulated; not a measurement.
{"formula": "SrAlGeF", "space_group": "P4/nmm", "property": "Seebeck coefficient against doping and temperature", "of": {"carriers": "holes"}, "method": {"name": "Boltzmann equation at a constant relaxation time, on HSE06's bands with spin–orbit coupling, as our own script fitted them to its levels and r²SCAN's", "program": "The DFT code and BoltzTraP2 26.3.1", "known_error": "In our tests on five undoped semimetals at 300 K, it had the wrong sign in two, and missed the measured coefficients by 8 to 79 μV/K, while it gave another, Fe₂VAl, a false gap of about 1 eV. In later tests with the DFT code on ScAs and WSi₂, whose bands overlap by over 1 eV, it had the right signs, and missed their small coefficients by up to 7 μV/K. In our tests on 16 doped crystals with gaps under 1 eV in r²SCAN, it missed 66 measured coefficients by 20 μV/K in the median, and nine in ten by under 70."}, "notes": ["BoltzTraP2 interpolated the bands from 540 k-points that symmetry leaves distinct, and misses further points near the edges by about 4 meV.", "Each mass is that of one parabolic band with as many holes and the same conductivity or Seebeck coefficient. Those are of the holes alone, and count the undoped crystal's own among them.", "While one sign of carrier conducts, the coefficient depends on how the relaxation time changes with energy, and not on its length. The second set of values has scattering in proportion to the density of states, which in doped crystals missed measurements by more, nearly always falling short, and sometimes had the wrong sign. Among undoped semimetals it had the measured sign in CoSi, NbP, NbAs, TaAs and ScAs, but on r²SCAN's bands not in Fe₂VAl.", "Doping only moves the Fermi level in the static crystal's bands, which is crude at 10²¹ per cm³. Phonon drag and polarons are left out, and whether the crystal can be so doped or so heated isn't calculated."], "caution": "Some of these results are doubtful; see the notes after them.", "values": {"net_doping_per_cm3": [1e+18, 1e+19, 1e+20, 1e+21], "seebeck_coefficient_microvolt_per_K": {"300 K": [35, 41, 82, 33], "600 K": [51, 54, 80, 63], "900 K": [51, 54, 77, 83]}, "seebeck_coefficient_with_scattering_by_density_of_states_microvolt_per_K": {"300 K": [-93, -92, -47, 38], "600 K": [-67, -67, -60, 63], "900 K": [-48, -48, -43, 65]}, "seebeck_coefficient_by_axis_microvolt_per_K": {"a": {"300 K": [35, 41, 82, 33], "600 K": [51, 54, 81, 64], "900 K": [51, 54, 78, 83]}, "c": {"300 K": [9, 7, 0, -42], "600 K": [26, 26, 18, -24], "900 K": [12, 12, 13, -12]}}, "conductivity_over_relaxation_time_1e18_per_ohm_m_s": {"300 K": [15, 15, 19, 74], "600 K": [21, 21, 24, 75], "900 K": [26, 26, 29, 76]}, "conductivity_over_relaxation_time_by_axis_1e18_per_ohm_m_s": {"a": {"300 K": [22, 22, 28, 110], "600 K": [31, 31, 36, 110], "900 K": [39, 39, 43, 110]}, "c": {"300 K": [0.22, 0.22, 0.21, 0.17], "600 K": [0.18, 0.18, 0.19, 0.18], "900 K": [0.17, 0.17, 0.18, 0.18]}}, "undoped_seebeck_coefficient_microvolt_per_K": {"300 K": 35, "600 K": 50, "900 K": 51}, "undoped_seebeck_coefficient_with_scattering_by_density_of_states_microvolt_per_K": {"300 K": -94, "600 K": -67, "900 K": -48}, "undoped_seebeck_coefficient_by_axis_microvolt_per_K": {"a": {"300 K": 35, "600 K": 50, "900 K": 51}, "c": {"300 K": 9, "600 K": 26, "900 K": 12}}, "undoped_conductivity_over_relaxation_time_1e18_per_ohm_m_s": {"300 K": 15, "600 K": 21, "900 K": 26}, "undoped_conductivity_over_relaxation_time_by_axis_1e18_per_ohm_m_s": {"a": {"300 K": 22, "600 K": 31, "900 K": 39}, "c": {"300 K": 0.22, "600 K": 0.18, "900 K": 0.17}}, "undoped_carriers_of_each_sign_per_cm3": {"300 K": 5.1e+19, "600 K": 9.5e+19, "900 K": 1.4e+20}, "fermi_level_below_the_valence_band_top_eV": {"300 K": [-0.01, -0.01, 0.02, 0.18], "600 K": [-0.04, -0.04, -0.01, 0.18], "900 K": [-0.07, -0.07, -0.03, 0.18]}, "conductivity_mass_in_electron_masses": {"300 K": [0.25, 0.25, 0.26, 0.38], "600 K": [0.3, 0.3, 0.31, 0.38], "900 K": [0.33, 0.33, 0.34, 0.38]}, "seebeck_mass_in_electron_masses": {"300 K": [2.0, 2.0, 1.9, 1.1], "600 K": [1.5, 1.5, 1.5, 1.1], "900 K": [1.3, 1.3, 1.3, 1.1]}, "highest_power_factor_over_relaxation_time_1e10_W_per_m_K2_s": {"300 K": 21, "600 K": 36, "900 K": 54}, "doping_at_that_power_factor_per_cm3": {"300 K": 3e+20, "600 K": 5e+20, "900 K": 8e+20}, "seebeck_coefficient_at_that_power_factor_microvolt_per_K": {"300 K": 85, "600 K": 88, "900 K": 94}, "with_a_coefficient_of_at_least_100_microvolt_per_K": {"highest_power_factor_over_relaxation_time_1e10_W_per_m_K2_s": {"900 K": 52}, "doping_at_that_power_factor_per_cm3": {"900 K": 6e+20}, "seebeck_coefficient_at_that_power_factor_microvolt_per_K": {"900 K": 101}}, "overlap_of_these_bands_eV": 0.02}, "structure": {"origin_choice": 2, "cell": {"a": 4.107, "c": 9.396}, "sites": [["Sr", "2c", 0.25, 0.25, 0.3519], ["Al", "2a", 0.75, 0.25, 0], ["Ge", "2c", 0.25, 0.25, 0.8327], ["F", "2b", 0.75, 0.25, 0.5]], "relaxed_in": "r²SCAN", "starting_structure": "a calculated one, made by putting other elements into a structure from the Materials Project or the Crystallography Open Database and relaxing it with the learned potential PET-OMat"}, "ground_state": {"method": "r²SCAN", "program": "dft", "energy_above_hull_meV_per_atom": 0, "magnetic_order": "none"}, "notes_on_the_results": {"notes": ["The bands are r²SCAN's, corrected by a fit to HSE06's own levels at 75 k-points. Near the edges the fit misses a point that is left out of it by about 7 meV, on average.", "The bands have an overlap of 0.02 eV, against an overlap of 0.03 eV in r²SCAN with spin–orbit coupling. A narrow gap or an overlap can change much with the method, and these results with it.", "Within 0.3 eV of their top, the valence bands have maxima at a point near k = (0.05, 0, 0.19) (4 valleys) and at Γ (one valley, 0.11 eV lower). Here k is in the reciprocal axes of the conventional cell. Valleys with a barrier of under 15 meV between them count as one.", "If the real crystal has a gap, even HSE06 may leave it too narrow or closed, since the structure was relaxed without one, which can move the bonds that set it.", "The undoped crystal's own electrons and holes change the coefficient by 10 μV/K or more up to 10²⁰ per cm³ at 300 K, up to 10²⁰ at 600 K and up to 10²⁰ at 900 K, and the second set's often at heavier doping and lower temperature too. Those values hang on the overlap, and on giving electrons and holes the same relaxation time.", "The undoped values hang on the overlap, and the coefficient above all on the assumption that electrons and holes have the same relaxation time. At 300, 600 and 900 K the two sets disagree even in its sign, so the bands alone don't settle it.", "The values without an axis are for grains of all orientations side by side. It can conduct under 5% as well along c as it does at best, so the coefficient there is of little use, and a few carriers of the other sign can set it.", "The highest power factor is sought among the dopings of 10¹⁷ to 10²¹ per cm³ that give the coefficient the carriers' own sign, and leave the Fermi level within 0.5 eV of the overlap. At 300, 600 and 900 K its coefficient is under 100 μV/K in size, so the carriers' own conduction of heat would leave a poor thermoelectric.", "The remaining notes are on the crystal's structure and ground state.", "The ground state's bands, in r²SCAN, touch or overlap only slightly, and that functional can close a real gap."]}, "run_times": {"this_property": ["r²SCAN+SOC single point with band energies, 7 runs (8 atoms, 294 k-points): from 15 s (bands at 126 k-points) to 40 s (bands at 127 k-points) on 16 vCPUs, summing to 2.4 min.", "Gaussian-process model of a hybrid's correction to the bands, 4 runs: 2 s each on 4 vCPUs (Intel Xeon), summing to 8 s.", "HSE06+SOC single point with band energies, 3 runs (8 atoms, 36 k-points, light settings): from 72 s (bands at 20 k-points) to 93 s (bands at 25 k-points) on 16 vCPUs (Intel Xeon), summing to 4.0 min.", "BoltzTraP2, band interpolation and Boltzmann transport (8 atoms, 5 bands, 540 irreducible k-points): 14 s on 4 vCPUs (Intel Xeon).", "BoltzTraP2, band interpolation and search for valleys (8 atoms, 5 bands, 540 irreducible k-points): 13 s on 4 vCPUs (Intel Xeon).", "Together these used 1.8 vCPU-hours."]}}